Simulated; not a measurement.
{"formula": "La3MoO7", "space_group": "P2_12_12_1", "property": "electronic permittivity and Born charges", "method": {"name": "HSE06 perturbation theory, with the ions held, on the structure from r²SCAN+U (U = 2.7 eV on Mo), in its magnetic order", "program": "dft", "known_error": "In our tests of HSE06 on 15 magnetic insulators, beside four in which it gave no value or didn't finish, the electronic permittivity was typically 6% from the measured one, and no crystal's mean error was much over 10%, except in two compounds of Eu, whose values were 20 and 51% too high, but no tested crystal had a moment on a 4d or 5d metal."}, "notes": ["The indices and the reflectance, at normal incidence, hold well below the gap and above the vibrations, and the polarisability is by Clausius and Mossotti's relation. A single permittivity is a mean over directions, and the single index and the reflectance follow from the mean electronic permittivity. The principal indices are listed lowest first, and the birefringence is their spread.", "Tensors have x along a and y in the plane of a and b, and a Born tensor is that of the atom at its site's listed position, with a row for each direction of the field. An element's sites are numbered in the structure's order.", "The structure's stability wasn't tested in HSE06.", "The remaining notes are on the crystal's structure and ground state.", "The gap in r²SCAN+U may be too narrow, but a U on Mo or W can also open a gap in a crystal that is really a metal.", "r²SCAN+U can choose the wrong magnetic order, or give one to a crystal that really has none.", "A U can give moments to a compound with one d electron that really has none, as it does the metal SrVO₃, and VO₂, whose ions really pair."], "values": {"electronic_permittivity": 4.52, "refractive_index": 2.12, "principal_refractive_indices": [2.088, 2.131, 2.155], "birefringence": 0.067, "reflectance_below_the_gap": 0.13, "electronic_polarisability_Å3_per_formula_unit": 21.2, "electronic_permittivity_tensor": [[4.36, 0, 0], [0, 4.64, 0], [0, 0, 4.54]], "born_charges_e": [{"site": "La1", "mean": 4.1, "tensor": [[4.08, -0.09, 0.15], [-0.3, 4.53, -0.07], [0.37, -0.03, 3.69]]}, {"site": "La2", "mean": 4.26, "tensor": [[4.19, 0.06, -0.01], [-0.05, 3.67, 0.12], [0.19, 0.01, 4.93]]}, {"site": "La3", "mean": 4.28, "tensor": [[4.09, -0.22, 0.09], [0.09, 4.0, 0], [0.08, 0.04, 4.77]]}, {"site": "Mo", "mean": 6.35, "tensor": [[6.22, 0.18, -0.5], [-0.92, 6.51, -0.16], [-0.35, -0.3, 6.32]]}, {"site": "O1", "mean": -2.79, "tensor": [[-2.88, -0.31, 0.31], [-0.19, -2.58, 0.06], [0.1, 0.01, -2.93]]}, {"site": "O2", "mean": -2.79, "tensor": [[-3.12, -0.25, 0.03], [-0.16, -2.44, 0.06], [-0.01, -0.04, -2.81]]}, {"site": "O3", "mean": -2.77, "tensor": [[-1.39, 0.16, 0.12], [0.22, -5.11, -0.05], [0.08, -0.03, -1.82]]}, {"site": "O4", "mean": -2.6, "tensor": [[-2.26, -0.18, 1.36], [-0.2, -2.08, 0.58], [1.35, 0.43, -3.46]]}, {"site": "O5", "mean": -2.72, "tensor": [[-3.07, 0.17, 1.28], [0.14, -2.03, -0.28], [1.25, -0.16, -3.07]]}, {"site": "O6", "mean": -2.67, "tensor": [[-2.96, -0.23, -1.34], [-0.25, -2.18, -0.27], [-1.26, -0.18, -2.88]]}, {"site": "O7", "mean": -2.65, "tensor": [[-2.9, 0.27, -0.67], [0.21, -2.3, 0.28], [-0.66, 0.23, -2.74]]}]}, "structure": {"cell": {"a": 7.653, "b": 7.739, "c": 11.097}, "sites": [["La", "4a", 0.0293, 0.0093, 0.2462], ["La", "4a", 0.1918, 0.2537, 0.5198], ["La", "4a", 0.2014, 0.2446, 0.9655], ["Mo", "4a", 0.0028, 0.499, 0.7499], ["O", "4a", 0.0103, 0.7618, 0.3813], ["O", "4a", 0.0392, 0.7479, 0.118], ["O", "4a", 0.0757, 0.2555, 0.742], ["O", "4a", 0.1277, 0.5532, 0.6112], ["O", "4a", 0.1747, 0.9652, 0.6291], ["O", "4a", 0.1927, 0.5313, 0.8692], ["O", "4a", 0.2113, 0.9625, 0.8709]], "relaxed_in": "r²SCAN+U (U = 2.7 eV on Mo)", "starting_structure": "a calculated one from the Materials Project"}, "ground_state": {"method": "r²SCAN+U", "program": "dft", "energy_above_hull_meV_per_atom": 0, "magnetic_order": "antiferromagnetic"}, "run_times": {"this_property": ["HSE06 single point (44 atoms, 8 k-points, spin-polarised): 15 min on 16 vCPUs (AMD EPYC).", "HSE06 DFPT permittivity and Born charges with their ground state (44 atoms, 8 k-points, spin-polarised): 72 min on 32 vCPUs (AMD EPYC).", "Together these used 42 vCPU-hours."]}}